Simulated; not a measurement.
{"formula": "CsHgBr3", "space_group": "P3_121", "property": "band gap", "method": {"name": "HSE06, without phonons or spin–orbit coupling, but for the values that name the coupling", "program": "dft", "known_error": "In our tests on 150 semiconductors to which it gave 1 to 4 eV, HSE06 missed the measured gap by 0.3 eV on average, and was up to about 1 eV too narrow in ionic ones."}, "notes": ["The change that spin–orbit coupling makes to the gap is from HSE06 made self-consistent with it."], "values": {"band_gap_eV": 2.07, "gap_type": "indirect", "valence_top_at": "M", "conduction_bottom_at": "Γ", "least_direct_gap_eV": 2.39, "least_direct_gap_at": "Γ", "band_gap_with_spin_orbit_eV": 2.05, "least_direct_gap_with_spin_orbit_eV": 2.31}, "measured": ["Measured on CsHgBr3 (trigonal noncentrosymmetric, P32): band gap 3.0 eV (powder, UV-vis diffuse reflectance)."], "structure": {"cell": {"a": 8, "c": 9.722}, "sites": [["Cs", "3a", 0.3018, 0, "1/3"], ["Hg", "3b", 0.3299, 0, "5/6"], ["Br", "3a", 0.7902, 0, "1/3"], ["Br", "6c", 0.2429, 0.7341, 0.0092]], "relaxed_in": "r²SCAN+rVV10", "starting_structure": "a calculated one from the Materials Cloud three-dimensional crystals database, as copied in the data set Massive Atomic Diversity"}, "ground_state": {"method": "r²SCAN+rVV10", "program": "dft", "energy_above_hull_meV_per_atom": 0, "band_gap_eV": 1.52, "band_gap_with_spin_orbit_eV": 1.5, "magnetic_order": "none"}, "run_times": {"this_property": ["HSE06 single point with band energies, 2 runs (15 atoms): 21 s (9 k-points, bands at 1 k-point) and 40 s (18 k-points, bands at 2 k-points) on 16 vCPUs (AMD EPYC).", "HSE06+SOC single point with band energies (15 atoms, 9 k-points, bands at 1 k-point): 99 s on 32 vCPUs (AMD EPYC).", "Together these used 69 vCPU-minutes."]}}